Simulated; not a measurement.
{"formula": "La6Si11", "space_group": "P2_1/c", "property": "relaxed structure and formation energy", "method": {"name": "r²SCAN", "program": "dft", "known_error": "On alloys and other crystals with few anions or none in our tests, it missed measured formation enthalpies by 0.05 eV per atom and volumes by 1.5% on average. Its competing phases and elements may have used any of our builds. Put on one zero, their energies agreed within 0.13 meV per atom in nine of ten, but about one magnetic run in fifty ended in another state."}, "notes": ["A learned potential took the relaxation's first steps, and DFT finished it. No distortion of lower symmetry was looked for, except any that an order of spins or orbitals brings, so the crystal may be unstable against one.", "The hull is built from a list of measured and predicted phases of these elements, in the same method. Most of those were relaxed by a learned potential and then loosely by DFT, which in a few left the potential's cell as it was.", "The states at the Fermi level are averaged over about 0.1 eV.", "A label such as La1 counts that element's sites, in the structure's order.", "The formation energy is relative to double hcp La and diamond Si.", "Our list of phases has no other structure of this formula, so none was compared."], "structure": {"cell": {"a": 8.552, "b": 13.957, "c": 15.489, "beta": 123.5}, "sites": [["La", "4e", 0.0417, 0.1215, 0.1672], ["La", "4e", 0.1244, 0.6258, 0.0005], ["La", "4e", 0.2078, 0.1275, 0.8333], ["La", "4e", 0.2912, 0.629, 0.6676], ["La", "4e", 0.3749, 0.1265, 0.5005], ["La", "4e", 0.4572, 0.6209, 0.3332], ["Si", "4e", 0.0402, 0.5406, 0.1658], ["Si", "4e", 0.1209, 0.2083, 0.9954], ["Si", "4e", 0.1276, 0.0401, 0.0032], ["Si", "4e", 0.2066, 0.5447, 0.8373], ["Si", "4e", 0.2049, 0.7133, 0.8291], ["Si", "4e", 0.2859, 0.0452, 0.6667], ["Si", "4e", 0.2907, 0.2132, 0.6644], ["Si", "4e", 0.3727, 0.7084, 0.4986], ["Si", "4e", 0.3742, 0.5403, 0.5001], ["Si", "4e", 0.4573, 0.0338, 0.3333], ["Si", "4e", 0.4585, 0.2034, 0.3335]], "relaxed_in": "r²SCAN", "before_relaxation": {"source": "a guess, made by putting other elements into another crystal's structure, and relaxing or resizing it with learned potentials", "space_group": "P2_1/c", "cell": {"a": 8.435, "b": 14.065, "c": 15.401, "beta": 123.17}, "sites": [["La", "4e", 0.0402, 0.1221, 0.168], ["La", "4e", 0.1237, 0.6248, 0.0014], ["La", "4e", 0.2041, 0.1272, 0.8334], ["La", "4e", 0.2883, 0.6275, 0.6673], ["La", "4e", 0.3717, 0.1251, 0.4995], ["La", "4e", 0.4545, 0.6226, 0.3322], ["Si", "4e", 0.041, 0.5417, 0.1659], ["Si", "4e", 0.1233, 0.2082, 0.9991], ["Si", "4e", 0.1286, 0.0412, 0.0039], ["Si", "4e", 0.2071, 0.5449, 0.8374], ["Si", "4e", 0.2073, 0.7119, 0.832], ["Si", "4e", 0.2873, 0.0459, 0.6679], ["Si", "4e", 0.2924, 0.2135, 0.6665], ["Si", "4e", 0.3741, 0.7104, 0.4996], ["Si", "4e", 0.3765, 0.5424, 0.5017], ["Si", "4e", 0.4585, 0.0371, 0.3337], ["Si", "4e", 0.4578, 0.2059, 0.3336]]}}, "values": {"formation_energy_eV_per_atom": -0.733, "energy_above_hull_meV_per_atom": 0, "cohesive_energy_eV_per_atom": 5.14, "band_gap_eV": 0.0, "states_at_fermi_level_per_eV_per_atom": 0.38, "unenhanced_sommerfeld_coefficient_mJ_per_K2_per_mol_of_atoms": 0.89, "density_g_per_cm3": 4.92, "volume_Å3_per_atom": 22.67, "magnetic_order": "none", "dimensions_of_bonding": 3, "is_polar": false, "nearest_neighbours_Å": {"Si–Si": 2.35, "La–Si": 3.1}, "neighbours": {"La1, La2, La3, La4, La5 and La6": "11 Si at 3.10 to 3.32 Å", "Si1, Si2 and Si5": "2 Si at 2.35 to 2.45 Å (114 to 120° apart) and 6 La at 3.14 to 3.32 Å", "Si3, Si4, Si6 and Si9": "3 Si at 2.35 to 2.46 Å and 6 La at 3.11 to 3.30 Å", "Si7, Si8, Si10 and Si11": "3 Si at 2.35 to 2.49 Å and 6 La at 3.10 to 3.30 Å"}, "lowest_mixture_of_other_formulas": [{"formula": "La4Si7", "space_group": "C222_1", "share_of_atoms": 0.647, "formation_energy_eV_per_atom": -0.741, "structure_is_by_analogy": true}, {"formula": "LaSi2", "space_group": "I4_1/amd", "share_of_atoms": 0.353, "formation_energy_eV_per_atom": -0.705, "structure_is_from": "the Materials Project"}], "energy_above_that_mixture_meV_per_atom": -5}, "notes_on_the_results": {"notes": ["The relaxed crystal is itself among the listed phases, one built by analogy with a form of La₆Ge₁₁.", "No lower state came from starting with parallel or opposed spins."]}, "run_times": {"relaxation_and_ground_state": ["The learned potential PET-MAD, first guess at the structure, which DFT may not use (68 atoms): 14 s on 4 vCPUs (Intel Xeon).", "r²SCAN single point, 17 runs: from 28 s (68 atoms, 24 k-points, light settings) to 3.7 min (68 atoms, 24 k-points, spin-polarised, light settings) on 16 vCPUs (Intel Xeon), summing to 28 min.", "r²SCAN relaxation, 2 runs (68 atoms): 52 s (24 k-points, 6 steps) and 3.9 min (60 k-points, 7 steps) on 16 vCPUs.", "r²SCAN single point with band energies (68 atoms, 45 k-points, bands at 70 k-points): 4.5 min on 16 vCPUs (Intel Xeon).", "Together these used 9.9 vCPU-hours."]}}